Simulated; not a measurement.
{"formula": "MgSn2", "space_group": "Fddd", "property": "plasma frequency and Fermi velocity", "method": {"name": "r²SCAN", "program": "The DFT code and BoltzTraP2 26.3.1", "known_error": "In our tests on 28 metals, its plasma frequencies missed the measured ones by 13% in the median and were mostly too high, most of all in the magnets Fe and FeSn, at 1.7 and 2.6 times the measured."}, "notes": ["BoltzTraP2 interpolated the bands from 4521 irreducible k-points. The sums over the Fermi surface are at 300 K, without spin–orbit coupling. The plasma frequency is Drude's, unscreened. All electrons are taken to have one mean free path λ, which isn't calculated. Correlations that make electrons heavier are left out.", "The remaining notes are on the crystal's structure and ground state.", "r²SCAN puts grey tin, the reference for Sn, about 0.1 eV per atom too far below white tin, the metal (against the real difference in Mehl et al., arXiv:2010.07168). So a metal's formation energy can be about 0.1 eV too high for each Sn atom, as our fit to measured intermetallics also finds, with a wide scatter. That changes its energy above the hull only where elemental Sn is a competing phase."], "values": {"plasma_frequency_eV": 7.04, "rms_fermi_velocity_1e5_m_per_s": 10.3, "resistivity_times_mean_free_path_1e-16_ohm_m2": 10.8, "lowest_plasma_frequency_eV": 6.13, "highest_plasma_frequency_eV": 8.18, "resistivity_times_mean_free_path_along_best_axis_1e-16_ohm_m2": 8.35, "resistivity_times_mean_free_path_along_worst_axis_1e-16_ohm_m2": 13.2}, "structure": {"origin_choice": 2, "cell": {"a": 5.943, "b": 9.425, "c": 10.643}, "sites": [["Mg", "8a", 0.125, 0.125, 0.125], ["Sn", "16f", 0.125, 0.4563, 0.125]], "relaxed_in": "r²SCAN", "starting_structure": "a calculated one from the Alexandria database"}, "ground_state": {"method": "r²SCAN", "program": "dft", "energy_above_hull_meV_per_atom": 169, "magnetic_order": "none"}, "notes_on_the_results": {"notes": ["The plasma frequency is 8.18 eV along a, 6.63 along c and 6.13 along b, with a root mean square of 7.04. On their own k-mesh, these sums have 0.44 states per eV and atom at the Fermi level.", "The resistivity times λ is 8.35 × 10⁻¹⁶ Ω m² along a, 12.3 along c and 13.2 along b, with a harmonic mean of 10.8.", "The remaining notes are on the crystal's structure and ground state.", "Another structure of this formula, one from the Materials Project in space group Cmmm, lies 39 meV per atom below the crystal."]}, "run_times": {"this_property": ["r²SCAN single point with band energies (6 atoms, 7×7×7 k-mesh, bands at 99 k-points): 19 s on 4 vCPUs (Intel Xeon).", "r²SCAN single point with band energies, 9 runs (6 atoms, 7×7×7 k-mesh): from 5 s (bands at 240 k-points) to 39 s (bands at 1,632 k-points) on 16 vCPUs, summing to 2.9 min.", "BoltzTraP2, band interpolation and Boltzmann transport, 4 runs (6 atoms, 5 bands): from 9 s (636 irreducible k-points) to 23 s (1,632 irreducible k-points) on 4 vCPUs (AMD EPYC), summing to 57 s.", "BoltzTraP2, band interpolation and Boltzmann transport (6 atoms, 5 bands, 4,521 irreducible k-points): 56 s on 32 vCPUs (AMD EPYC).", "Together these used 81 vCPU-minutes."]}}